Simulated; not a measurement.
{"formula": "Ce2RhSi3", "space_group": "P6/mmm", "property": "Bader charges", "method": {"name": "r²SCAN, with Bader's analysis of the density", "program": "our DFT code", "known_error": "In our tests on over 100 crystals, our DFT code's and VASP's mean charges of an element differed by 0.01 e in the median, and by about 0.3 e at most, in perchlorates, where our DFT code's match a calculation with all the electrons."}, "notes": ["Sites are numbered by element in the order of the structure's list, and are given only where an element's atoms differ by 0.05 e or more.", "A Bader charge is not an oxidation state: in a salt it's usually smaller, and in an alloy it also counts how the atoms share the space.", "Our own script averages the atoms' charges, and gives any maximum of the density on a bond between two like atoms of a non-metal or metalloid to those atoms.", "The remaining notes are on the crystal's structure and ground state.", "A measured crystal that otherwise matches it is reported with a distortion to a lower symmetry, which the calculated one lacks.", "r²SCAN leaves the 4f electron of trivalent Ce at the Fermi level, which can make an insulator a metal. A partly filled 4f shell has several states in r²SCAN, and a calculation can end in one that is up to 0.1 eV per atom above the lowest.", "r²SCAN can give a metal moments that are too large, or that the real one lacks, and can choose the wrong order."], "caution": "Some of these results are doubtful; see the notes after them.", "structure": {"cell": {"a": 8.218, "c": 4.217}, "sites": [["Ce", "1a", 0, 0, 0], ["Ce", "3f", 0.5, 0, 0], ["Rh", "2d", "1/3", "2/3", 0.5], ["Si", "6m", 0.1662, 0.3324, 0.5]], "relaxed_in": "r²SCAN", "starting_structure": "a calculated one from the Materials Project"}, "values": {"mean_charges_e": null}, "ground_state": {"method": "r²SCAN", "program": "our DFT code", "energy_above_hull_meV_per_atom": 0, "magnetic_order": "ferrimagnetic", "kind_of_order_is_decided_in_this_method": false}, "notes_on_the_results": {"notes": ["A run for this analysis departs from the ground state's: a moment differs by 1.66 μB. So one of the two isn't converged, or they are in different states. For that reason its figures, which follow, don't count as the crystal's values.", "Bader charges, in e, as each element's mean: Ce +1.51, Rh −1.29 and Si −0.58.", "Where an element's atoms differ, their charges by site are: Ce1 +1.41 and Ce2 +1.54.", "The atoms' regions have mean volumes, in Å³, of: Ce 20.6, Rh 23.0 and Si 19.7.", "The remaining notes are on the crystal's structure and ground state.", "The crystal's relaxation began in space group P6_3/mmc with 24 atoms in the primitive cell, and ended within 0.03 Å of the higher symmetry of space group P6/mmm.", "The magnetic order is undecided, since the lowest states are too close to rank with confidence.", "In its magnetic order, a distortion shifts atoms by up to 0.01 Å, which is averaged out in the structure that is given."]}, "run_times": {"this_property": ["Our DFT code, r²SCAN single point with Bader charges (24 atoms, 6×6×6 k-mesh, spin-polarised): 90 min on 16 vCPUs (AMD EPYC)."]}}